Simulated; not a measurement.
{"formula": "Ca2MnPaO6", "space_group": "P2_1/c", "property": "magnetic ordering temperature, exchange couplings and magnons", "method": {"name": "r²SCAN+U (U = 1.7 eV on Mn) fit to collinear orders' energies, with a classical Monte Carlo", "program": "The DFT code and UppASD 6.0.2", "known_error": "On oxides and fluorides with a U it was mostly too low, and came within a quarter of the measured ordering temperature for 7 of 9 in our first test but only 1 of 11 in a second, where it gave 0.1 to 2 times the measured one, and it was far too high for a ferromagnetic iodide."}, "notes": ["The couplings are from the energies of collinear orders, with the relaxed crystal held. 17 runs were made, in cells of up to 40 atoms. The k-meshes have 16 to 36 points.", "The Curie–Weiss temperature is much rougher than an ordering temperature, and can have the wrong sign where couplings compete.", "A coupling's neighbours are the number of such pairs that an atom of its first site has, on average.", "With the same couplings, quantum spins S would have mean-field and Curie–Weiss temperatures (S + 1)/S times as large as these classical ones.", "With a U the couplings and magnons may still be too strong. Classical spins order too low, which can hide that in the temperature.", "The values leave out spin–orbit coupling.", "The remaining notes are on the crystal's structure and ground state.", "Few compounds of Pa have been made, so a missing competing phase is likelier than usual.", "In our tests on oxides, the gap in r²SCAN with a U missed measured ones by 0.5 eV on average, and was about as often too wide as too narrow.", "r²SCAN+U can choose the wrong magnetic order, or give one to a crystal that really has none."], "structure": {"cell": {"a": 5.54, "b": 5.639, "c": 9.819, "beta": 119.94}, "sites": [["Ca", "4e", 0.2058, 0.0521, 0.7398], ["Mn", "2a", 0, 0, 0], ["Pa", "2d", 0.5, 0, 0.5], ["O", "4e", 0.133, 0.2245, 0.4419], ["O", "4e", 0.1969, 0.6996, 0.4266], ["O", "4e", 0.3931, 0.0526, 0.2667]], "relaxed_in": "r²SCAN+U (U = 1.7 eV on Mn)", "starting_structure": "a calculated one from the Alexandria database"}, "values": {"neel_temperature_K": 5.5, "mean_field_temperature_K": 8.7, "curie_weiss_temperature_K": -5.8, "model_keeps_the_order": true, "magnon_bandwidth_meV": 1.5, "fastest_magnon_speed_km_per_s": 0.78, "mean_spins_with_what_they_induce_μB": {"Mn": 4.0}, "chief_couplings": [{"pair": "Mn–Mn", "distance_Å": 5.54, "neighbours": 2, "spins": "opposed", "J_meV": -0.15}, {"pair": "Mn–Mn", "distance_Å": 5.64, "neighbours": 2, "spins": "opposed", "J_meV": -0.66}, {"pair": "Mn–Mn", "distance_Å": 5.66, "neighbours": 4, "spins": "half opposed", "J_meV": -0.12}, {"pair": "Mn–Mn", "distance_Å": 5.97, "neighbours": 4, "spins": "half opposed", "J_meV": -0.01}, {"pair": "Mn–Mn", "distance_Å": 7.91, "neighbours": 2, "spins": "parallel", "J_meV": 0.21}, {"pair": "Mn–Mn", "distance_Å": 8.53, "neighbours": 2, "spins": "parallel", "J_meV": 0.1}]}, "ground_state": {"method": "r²SCAN+U", "program": "dft", "energy_above_hull_meV_per_atom": 61, "magnetic_order": "antiferromagnetic"}, "notes_on_the_results": {"notes": ["They are fitted to E = −Σ J e·e over pairs of unit vectors, so a positive J favours parallel spins. There are 6 couplings, out to 8.5 Å, which take in those of longer bonds. The fit has no separate term for one bond within that reach, at 7.91 Å, so its coupling is either missing or taken in by others. The fit misses the energies by 0.00 meV per spin, where those energies span 2.2 meV per spin.", "All of one atom's couplings add up to: Mn +2.24 meV. In such a sum each counts as positive where it favours this order. In the model, parallel spins lie 1.9 meV per spin above this order, with the structure held.", "In the model this order is stable against every small turn, so no spiral, canting or other order lies lower.", "The magnons are from linear spin-wave theory without anisotropy. The lowest branch's long waves travel at up to 0.64 km/s. Another branch, with little or no gap, reaches 0.78 km/s, by the same theory in our own scripts. The second is taken as the magnons' speed."]}, "run_times": {"this_property": ["r²SCAN+U single point, 16 runs (spin-polarised): from 32 s (40 atoms, 16 k-points) to 96 s (40 atoms, 18 k-points) on 16 vCPUs (Intel Xeon), summing to 15 min.", "r²SCAN+U single point (20 atoms, 36 k-points, spin-polarised): 77 s on 4 vCPUs (Intel Xeon).", "UppASD, classical Heisenberg Monte Carlo temperature scan with the model's ground state and spin waves (4 spins and 32 couplings per cell, supercells of some thousands of spins): 18 s on 16 vCPUs (AMD EPYC).", "Together these used 4.2 vCPU-hours."]}}